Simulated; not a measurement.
{"formula": "Gd2SiI2", "space_group": "P-3m1", "property": "relaxed structure and formation energy", "method": {"name": "r²SCAN+rVV10", "program": "dft", "known_error": "On layered crystals in our tests, it missed measured formation enthalpies by 0.08 eV per atom and volumes by 1.9% on average. Its competing phases and elements may have used any of our builds. Put on one zero, their energies agreed within 0.13 meV per atom in nine of ten, but about one magnetic run in fifty ended in another state."}, "notes": ["A learned potential took the relaxation's first steps, and DFT finished it. No distortion of lower symmetry was looked for, except any that an order of spins or orbitals brings, so the crystal may be unstable against one.", "The values with spin–orbit coupling rest on a further run, with no atom moved and the spins started along c. All the others leave it out.", "The hull is built from a list of measured and predicted phases of these elements, in the same method. Most of those were relaxed by a learned potential and then loosely by DFT, which in a few left the potential's cell as it was.", "Our list of phases has no other structure of this formula, so none was compared.", "Its gap is called direct or indirect in the zone of the magnetic cell, which is twice as large as the crystal's primitive cell and folds its bands.", "r²SCAN+rVV10 can choose the wrong magnetic order, or give one to a crystal that really has none."], "caution": "Some of these results are doubtful; see the notes after them.", "structure": {"cell": {"a": 4.239, "c": 10.657}, "sites": [["Gd", "2d", "1/3", "2/3", 0.1482], ["Si", "1a", 0, 0, 0], ["I", "2d", "1/3", "2/3", 0.6627]], "relaxed_in": "r²SCAN+rVV10", "before_relaxation": {"source": "a calculated one from the Open Quantum Materials Database", "space_group": "P-3m1", "cell": {"a": 4.25, "c": 11.237}, "sites": [["Gd", "2d", "1/3", "2/3", 0.1408], ["Si", "1a", 0, 0, 0], ["I", "2d", "1/3", "2/3", 0.6794]]}}, "values": {"formation_energy_eV_per_atom": -1.295, "energy_above_hull_meV_per_atom": 0, "cohesive_energy_eV_per_atom": 4.56, "band_gap_eV": 0.24, "gap_is_direct": true, "least_direct_gap_eV": 0.24, "density_g_per_cm3": 5.97, "volume_Å3_per_atom": 33.17, "magnetic_order": "antiferromagnetic", "kind_of_order_is_decided_in_this_method": true, "net_moment_μB_per_formula_unit": 0.0, "formation_energy_with_spin_orbit_eV_per_atom": -1.286, "band_gap_with_spin_orbit_eV": 0.19, "dimensions_of_bonding": 2, "is_polar": false, "nearest_neighbours_Å": {"Gd–Si": 2.91, "Gd–I": 3.17}, "neighbours": {"Gd": "3 Si at 2.91 Å and 3 I at 3.17 Å", "Si": "6 Gd at 2.91 Å [octahedron, angles 87 to 93°]", "I": "3 Gd at 3.17 Å"}, "shortest_distances_of_other_pairs_Å": {"Gd–Gd": 4.0}, "lowest_mixture_of_other_formulas": [{"formula": "Gd4SiI6", "space_group": "Pbam", "share_of_atoms": 0.733, "formation_energy_eV_per_atom": -1.431, "structure_is_by_analogy": true}, {"formula": "GdSi", "space_group": "Cmcm", "share_of_atoms": 0.267, "formation_energy_eV_per_atom": -0.877, "structure_is_by_analogy": true}], "energy_above_that_mixture_meV_per_atom": -12}, "notes_on_the_results": {"notes": ["Through its 3 I, Gd shares corners with 6 Gd (Gd–I–Gd 84°). That count leaves out Si.", "The strongest bonds, judged by their lengths, form layers, and the shortest contact between those is I–I at 4.25 Å.", "The formation energy is relative to ferromagnetic hcp Gd, diamond Si and solid I₂.", "The GdSi in the mixture lies 13 meV per atom below a measured form, which is in space group Pnma (COD 9007791).", "Spin–orbit coupling changes the gap by at most a third, and on average narrows the direct gaps by under a third of the least one, so the bands are taken not to be inverted by it.", "In r²SCAN+rVV10, a gap as narrow as this crystal's is often half the real one, or less."]}, "run_times": {"relaxation_and_ground_state": ["The learned potential PET-OMat, first guess at the structure, which DFT may not use (5 atoms): 9 s on 4 vCPUs (AMD EPYC).", "r²SCAN+rVV10 single point, 4 runs (5 atoms, spin-polarised): from 9 s (243 k-points, light settings) to 14 s (72 k-points) on 4 vCPUs, summing to 45 s.", "r²SCAN+rVV10 single point, 7 runs (10 atoms, 144 k-points, spin-polarised, light settings): 4 to 10 s each on 16 vCPUs (AMD EPYC), summing to 55 s.", "r²SCAN+rVV10 relaxation, 3 runs (spin-polarised): from 13 s (5 atoms, 576 k-points, 3 steps) to 39 s (10 atoms, 288 k-points, 4 steps) on 16 vCPUs, summing to 66 s.", "r²SCAN+rVV10 single point with band energies, 5 runs (10 atoms, spin-polarised): from 6 s (36 k-points, bands at 13 k-points) to 38 s (288 k-points, bands at 128 k-points) on 16 vCPUs, summing to 1.9 min.", "r²SCAN+rVV10+SOC single point with band energies, 2 runs (10 atoms, 36 k-points): 23 s (with a search for the band edges over many further k-points) and 62 s (bands at 13 k-points) on 16 vCPUs.", "Together these used 89 vCPU-minutes."]}}